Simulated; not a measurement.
{"formula": "MnFeRuGa", "space_group": "Cm", "property": "magnetic ground state among collinear orders", "method": {"name": "r²SCAN", "program": "dft", "known_error": "On metals of V to Ni other than oxides and halides in our tests, it told rightly whether a magnet has a net moment or is an antiferromagnet in 82 of 96, made strong magnets' net moments 14% too large on average, and gave moments to 13 of 22 that have no magnetic order. Its competing phases and elements may have used any of our builds. Put on one zero, their energies agreed within 0.13 meV per atom in nine of ten, but about one magnetic run in fifty ended in another state."}, "notes": ["The moments are spins alone, and a site's is that within a sphere whose radius is about 0.4 of its atom's shortest bond.", "A label such as Mn1 counts that element's sites, in the structure's order.", "r²SCAN puts the magnetic metals Cr, Fe and Co too low in energy beside many of their compounds, so one that has been made can seem unstable, most of all where that element is among its competing phases.", "Plain r²SCAN's moments in the antiferromagnetic metals that we tested were about right where the measured ones are large, but 1 to 2 μB too high where those are about 2 μB or less. Plain r²SCAN also gives moments, small or large, to many metals that have no magnetic order."], "caution": "Some of these results are doubtful; see the notes after them.", "values": {"magnetic_order": "antiferromagnetic", "kind_of_order_is_decided_in_this_method": true, "net_moment_μB_per_formula_unit": 0.0, "site_moments_μB": {"Mn1": [3.35, -3.35], "Mn2": [3.4, -3.4], "Fe1": [2.69, -2.69], "Fe2": [2.73, -2.73], "Ru1": [0.07, -0.07], "Ru2": [0.16, -0.16], "Ga2": [0.06, -0.06]}, "list_of_orders_from_another_structure_or_filling": [{"order": "the ground state's order (spins opposed in half of the Fe–Mn pairs at 2.57 Å, half of the Fe–Fe pairs at 4.20 Å and none of the Mn–Mn pairs at 5.95 Å)", "energy_meV_per_magnetic_atom": -186}, {"order": "spins opposed in 1/4 of the Fe–Mn pairs at 2.57 Å, half of the Fe–Fe pairs at 4.20 Å and all of the Mn–Mn pairs at 5.95 Å", "energy_meV_per_magnetic_atom": -161}, {"order": "spins opposed in half of the Fe–Mn pairs at 2.57 Å, 2/3 of the Fe–Fe pairs at 4.20 Å and 1/3 of the Mn–Mn pairs at 5.95 Å", "energy_meV_per_magnetic_atom": -157}, {"order": "Fe opposed to Mn (spins opposed in all of the Fe–Mn pairs at 2.57 Å, none of the Fe–Fe pairs at 4.20 Å and none of the Mn–Mn pairs at 5.95 Å)", "energy_meV_per_magnetic_atom": -87}, {"order": "parallel spins", "energy_meV_per_magnetic_atom": 0}]}, "structure": {"cell": {"a": 7.717, "b": 3.99, "c": 7.732, "beta": 117.65}, "sites": [["Mn", "2a", 0, 0, 0], ["Mn", "2a", 0.4949, 0, 0.4996], ["Fe", "2a", 0.1261, 0, 0.3766], ["Fe", "2a", 0.6191, 0, 0.8744], ["Ru", "2a", 0.3747, 0, 0.122], ["Ru", "2a", 0.8689, 0, 0.627], ["Ga", "2a", 0.2415, 0, 0.7477], ["Ga", "2a", 0.7541, 0, 0.2518]], "relaxed_in": "r²SCAN", "starting_structure": "a calculated one from the Open Quantum Materials Database"}, "ground_state": {"method": "r²SCAN", "program": "dft", "energy_above_hull_meV_per_atom": 85}, "notes_on_the_results": {"notes": ["By their coarse meshes of k-points, the list's energies can be several meV off.", "The runs in the list of orders had another structure, spin state or filling of the orbitals than the ground state, so their energies don't measure the coupling of its spins.", "The crystal's relaxation began in space group F-43m with 4 atoms in the primitive cell, and didn't keep that symmetry.", "Spins are parallel out to 2.57 Å, and opposed in all of the Fe2–Mn2 pairs at 2.60 Å and in none of the Fe1–Mn1 pairs at 2.61 Å.", "This is the lowest state found from 12 collinear starts. The list's distances and energies, per Mn or Fe atom, are from rougher runs with fewer k-points, on the structure to which parallel spins first relaxed. With the two compared states relaxed and with the full k-points, this state lies 154 meV per Mn or Fe atom below parallel spins. The list leaves out further states, from −157 up.", "Parallel spins gain 64 meV per Mn or Fe atom by a distortion that changes the crystal's symmetry, to which an opposed order led, and the comparison allows for that."]}}